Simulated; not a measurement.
{"formula": "LiBi3O4At2", "space_group": "Amm2", "property": "relaxed structure and formation energy", "method": {"name": "r²SCAN", "program": "dft", "known_error": "On oxides and halides in our tests, it missed measured formation enthalpies by 0.07 eV per atom and volumes by 1% on average."}, "notes": ["A learned potential took the relaxation's first steps, and DFT finished it. No distortion of lower symmetry was looked for, except any that an order of spins or orbitals brings, so the crystal may be unstable against one.", "The values with spin–orbit coupling rest on a further run, with no atom moved. All the others leave it out. In our tests on four compounds of Pb, formation energies lay 0.12 eV per atom below measured enthalpies on average without the coupling, and 0.03 below with it.", "The hull is built from a list of measured and predicted phases of these elements, in the same method. Most of those were relaxed by a learned potential and then loosely by DFT, which in a few left the potential's cell as it was.", "A label such as Bi1 counts that element's sites, in the structure's order.", "Nearly all the compounds of At from which the hull is built are copies of like elements' compounds, so a missing competing phase is likelier than usual.", "Spin–orbit coupling, left out unless a result names it, is strong in At. In our r²SCAN tests it raised four astatides' formation energies by 0.2 eV per At atom, lowered KAtF₄'s by as much, and narrowed the astatides' gaps by up to 0.9 eV.", "Astatine has no stable isotope, so this crystal is radioactive.", "Its two gaps alone don't show whether spin–orbit coupling has inverted the bands.", "The gap in r²SCAN is typically 20 to 30% too narrow, by our tests.", "With spin–orbit coupling a gap in r²SCAN is usually too narrow, unless the bands are inverted, so it needn't be nearer the real one than the gap without."], "values": {"formation_energy_eV_per_atom": -1.238, "energy_above_hull_meV_per_atom": 0, "band_gap_eV": 1.45, "gap_is_direct": false, "least_direct_gap_eV": 2.01, "density_g_per_cm3": 8.5, "volume_Å3_per_atom": 21.84, "magnetic_order": "none", "formation_energy_with_spin_orbit_eV_per_atom": -1.073, "band_gap_with_spin_orbit_eV": 0.65, "least_direct_gap_with_spin_orbit_eV": 0.72, "dimensions_of_bonding": 3, "is_polar": true, "nearest_neighbours_Å": {"Li–O": 2.11, "Bi–O": 2.26, "Bi–At": 3.57}, "neighbours": {"Li": "4 O at 2.11 Å [LiO₄, all to one side, with angles of 86 and 149°]", "Bi1 and Bi3": "4 O at 2.27 to 2.28 Å, 2 Li at 3.27 to 3.28 Å, 4 At at 3.57 to 3.68 Å and 2 Bi at 3.58 to 3.60 Å", "Bi2": "4 O at 2.26 Å, 4 Bi (2 at 3.58 and 2 at 3.60 Å) and 4 At (2 at 3.64 and 2 at 3.73 Å)", "O": "1 Li at 2.11 Å and 3 Bi (1 at 2.26, 1 at 2.27 and 1 at 2.28 Å)", "At1": "6 Bi (2 at 3.57, 2 at 3.59 and 2 at 3.73 Å)", "At2": "6 Bi (2 at 3.64, 2 at 3.66 and 2 at 3.68 Å)"}, "lowest_mixture_of_other_formulas": [{"formula": "BiOAt", "space_group": "P4/nmm", "share_of_atoms": 0.4, "formation_energy_eV_per_atom": -0.939, "structure_is_by_analogy": true}, {"formula": "Bi4O5At2", "space_group": "P2_1", "share_of_atoms": 0.367, "formation_energy_eV_per_atom": -1.138, "structure_is_by_analogy": true}, {"formula": "Li3BiO3", "space_group": "P-1", "share_of_atoms": 0.233, "formation_energy_eV_per_atom": -1.79, "structure_is_from": "the Materials Project"}], "energy_above_that_mixture_meV_per_atom": -27}, "structure": {"cell": {"a": 5.63, "b": 5.639, "c": 13.755}, "sites": [["Li", "2a", 0, 0, 0], ["Bi", "2a", 0, 0, 0.3775], ["Bi", "2b", 0.5, 0, 0.5401], ["Bi", "2b", 0.5, 0, 0.8797], ["O", "8f", 0.2539, 0.2453, 0.4585], ["At", "2a", 0, 0, 0.7183], ["At", "2b", 0.5, 0, 0.2076]], "relaxed_in": "r²SCAN", "before_relaxation": {"source": "a guess, made by putting other elements into another crystal's structure, with its cell estimated from like compounds, by learned potentials and a fit to DFT's volumes", "space_group": "Amm2", "cell": {"a": 5.67, "b": 5.674, "c": 13.635}, "sites": [["Li", "2a", 0, 0, 0], ["Bi", "2a", 0, 0, 0.3781], ["Bi", "2b", 0.5, 0, 0.5402], ["Bi", "2b", 0.5, 0, 0.8791], ["O", "8f", 0.2541, 0.2459, 0.4578], ["At", "2a", 0, 0, 0.7109], ["At", "2b", 0.5, 0, 0.2058]]}}, "notes_on_the_results": {"notes": ["Through its 4 O, Li shares edges with 4 Bi, and corners with 4 Bi. Through their 4 O, Bi1 and Bi3 each share edges with 2 Li and 2 Bi, and corners with 4 Bi (Bi–O–Bi 122°). Through its 4 O, Bi2 shares edges with 4 Bi, and corners with 4 Li. That count leaves out At.", "The formation energy is relative to bcc Li, rhombohedral Bi, O₂ molecules and solid At₂ (a calculated form, as the solid has never been made).", "Another structure of this formula, one built by analogy with a form of LiBi₃O₄I₂, in space group Cmcm, is level with the crystal, and has nearly the same volume.", "The relaxed crystal is itself among the listed phases, one built by analogy with a form of LiBi₃O₄I₂.", "No moments survive from a start with parallel spins.", "The band gap is indirect, from the zone-boundary point k = (0.5, 0.5, 0.5) to the zone-boundary point k = (0, 0, 1). The least direct gap lies at the zone-boundary point k = (0, 0, 1). Here k is in the reciprocal axes of the conventional cell."]}, "run_times": {"relaxation_and_ground_state": ["The learned potential PET-MAD, first guess at the structure, which DFT may not use (10 atoms): 13 s on 4 vCPUs (AMD EPYC).", "r²SCAN single point, 2 runs (10 atoms): 22 s (36 k-points) and 82 s (48 k-points, spin-polarised) on 4 vCPUs (Intel Xeon).", "r²SCAN relaxation (10 atoms, 48 k-points, 14 steps): 3.9 min on 4 vCPUs (Intel Xeon).", "r²SCAN relaxation (10 atoms, 200 k-points, 2 steps): 24 s on 16 vCPUs (Intel Xeon).", "r²SCAN single point with band energies, 2 runs (10 atoms, 48 k-points): 39 s (bands at 11 k-points) and 66 s (bands at 59 k-points) on 4 vCPUs (Intel Xeon).", "r²SCAN+SOC single point with band energies, 2 runs (10 atoms, 36 k-points): 30 s (bands at 10 k-points) and 2.1 min (with a search for the band edges over many further k-points) on 16 vCPUs.", "Together these used 79 vCPU-minutes."]}}